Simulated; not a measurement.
{"step": "CH3CH2CH2C* → CH3CH2CHC* + H*", "face": "Al₃Ti(110)", "about": "Part of a network of reactions for the thermal atomic layer deposition of Al3Ti on itself. The slab was cut from the crystal at rev-vdW-DF2's lattice (a = 3.833, c = 8.610 Å), and is 8.1 Å thick, with its lowest 57% of atoms held and Al outermost. In rev-vdW-DF2 it had the lowest surface energy of 23 endings of 9 low-index faces that aren't polar, each in its smallest cell, at chemical potentials midway between those of the film's equilibria with its two neighbouring solids. In rev-vdW-DF2's tests of this slab with Cl, CO and an adatom, a finer k-mesh than the energies' moved an energy of adsorption by up to 0.03 eV (1.9%), a wider cell (where the site was the same) by 0.007 eV (0.5%), and more held layers by 0.07 eV (4.5%), where the percentages are of those energies' mean size.", "method": "Plane-wave PAW DFT in our DFT code. rev-vdW-DF2 made the structures and vibrations, from starts that learned potentials proposed, and r²SCAN+rVV10, optB88-vdW and RPBE are single points on those structures. optB88-vdW is close kin to rev-vdW-DF2, so their agreement shows little, and RPBE has no dispersion, so it binds large fragments too weakly. A star marks what is adsorbed. Each fragment is alone in its cell on a clean face, where a film that grows is crowded and rough. Energies are electronic, with no zero-point energy unless they say so. The slab is Al66Ti18, with its lowest 48 atoms held, in a cell of 1.40 nm² by 25 Å, with a dipole correction. Its k-mesh is 2×2 shifted for structures and 3×3 shifted for energies, which are extrapolated from a Gaussian smearing of 0.2 eV. Each energy had a search for lower electronic states. rev-vdW-DF2's also tested for a magnet, and the other methods have spin only where it found one. Wavenumbers are with the slab held still, so by the reduced mass the stretch of a bond to one of its atoms is too low, by up to about half where that atom is much the lighter. Reactants and products are each at their lowest found, and apart, from runs that aren't among those timed here. Atoms count as bonded within 1.22 times the sum of their covalent radii plus 0.1 Å, and hollows of different stacking aren't told apart.", "search": "The learned potential PET-MAD began 18 scans and 40 guesses with the bonds half made, and refined the lowest, which it also tried at 24 other places. Another learned potential climbed from 32 copies of the lowest tops. DFT tried 4 of the lowest paths, and a lower one may exist. Moves between sites and conformers are taken to be faster than the step. One calculator jumped between all these structures, which is the likely cause of any warning on its trajectory's energy.", "known_errors": ["Against 15 barriers of small molecules on Ru, Rh, Ir and NiAl, derived from measurements (three are those of functionals that match molecular beams, one of them RPBE), the mean absolute error was 0.41 eV (46% of the mean size) in rev-vdW-DF2, 0.50 (55%) in r²SCAN+rVV10, 0.35 (39%) in optB88-vdW and 0.16 (18%) in RPBE. On average rev-vdW-DF2 put the 7 from the gas 0.56 eV (77%) too low, the 5 splittings on the surface 0.29 eV (31%) too low and the 3 recombinations 0.28 eV (22%) too high. In rev-vdW-DF2, 29 differences between them of over 0.2 eV (0.87 on average) were 58% off, and 86% had the right sign. So rev-vdW-DF2 missed our pass mark (0.2 eV and 25%, with differences under 50% off and 85% right in sign). RPBE met it. Trends between faces are barely tested. No measured case had a halogen, a precursor or a large ligand, or was on Mo or a silicide.", "A random 162 steps were searched again on PET-MAD alone, about three times as hard and from another seed. In rev-vdW-DF2 its top was over 0.1 eV lower (about 14% of a typical barrier) in 24, and that much higher in 11. Only 10 of the lower ones were converged saddles that lead to the products, and those were at most 0.5 eV lower.", "As a test of the program alone, VASP made r²SCAN+rVV10 single points on the same structures for 1099 steps of smaller fragments without spin. Its barriers differed from our DFT code's by a mean 0.004 eV (0.6% of their mean size), and by at most 0.03."], "outcome": "The top is a saddle that was converged on DFT's forces, with a negative curvature along its mode. DFT relaxations from its two sides gave the structures before and after it. Those could stop at 0.05 eV/Å, so either may be a shelf and no true minimum.", "top_above_the_reactants_eV": {"rev-vdW-DF2": 0.58, "r²SCAN+rVV10": 0.56, "optB88-vdW": 0.6, "RPBE": 0.75, "range": "0.19 eV, 31% of their mean size (0.04 eV without RPBE)"}, "reaction_energy_eV": {"rev-vdW-DF2": 0.26, "r²SCAN+rVV10": 0.26, "optB88-vdW": 0.28, "RPBE": 0.43, "range": "0.17 eV, 55% of their mean size (0.02 eV without RPBE)", "signs": "agree"}, "rates": {"about": "By transition-state theory, at kT/h over the highest in free energy of the top and the two sides, with no tunnelling, diffusion or count of equivalent paths. Where two fragments meet, a constant is per site, and is to be multiplied by both coverages. The adsorbate's atoms vibrate harmonically on a rigid slab, with imaginary modes and those under 50 cm⁻¹ raised to that, which understates the entropy of what is loosely bound.", "°C": [200, 300, 400], "forward": {"rev-vdW-DF2_zero_point_change_to_the_top_eV": -0.15, "rev-vdW-DF2_prefactor_over_the_top_at_300_°C_per_s": "3.7e+12", "log10_rate_constant_per_s": {"rev-vdW-DF2": [8.0, 8.9, 9.5], "r²SCAN+rVV10": [8.2, 9.0, 9.6], "optB88-vdW": [7.7, 8.6, 9.3], "RPBE": [6.2, 7.3, 8.2], "range": [2.0, 1.7, 1.4], "range_without_RPBE": [0.5, 0.4, 0.3]}}, "backward": {"rev-vdW-DF2_zero_point_change_to_the_top_eV": -0.03, "rev-vdW-DF2_prefactor_over_the_top_at_300_°C_per_s": "6.8e+12", "log10_rate_constant_per_s": {"rev-vdW-DF2": [9.7, 10.3, 10.7], "r²SCAN+rVV10": [9.9, 10.5, 10.9], "optB88-vdW": [9.6, 10.2, 10.6], "RPBE": [9.7, 10.3, 10.7], "range": [0.3, 0.3, 0.3], "range_without_RPBE": [0.3, 0.3, 0.3]}}}, "in_rev-vdW-DF2": {"apart": {"CH3CH2CH2C*": "C to 2 Al and 1 Ti", "CH3CH2CHC*": "C to 2 Al and 1 Ti", "H*": "H to 2 Al and 1 Ti"}, "along_the_path": {"before": {"eV_against_the_top_on_the_structures_mesh": -0.58, "parting_C2–H3_Å": 1.11, "bonded": "C to 2 Al and 1 Ti"}, "top": {"eV_against_the_top_on_the_structures_mesh": 0.0, "parting_C2–H3_Å": 1.65, "bonded": "C to 2 Al and 1 Ti; C to 1 Ti; H to 2 Al and 1 Ti"}, "after": {"eV_against_the_top_on_the_structures_mesh": -0.07, "parting_C2–H3_Å": 2.18, "bonded": "C to 2 Al and 1 Ti; H to 2 Al and 1 Ti"}}, "at_the_top": {"bonds_to_the_slab_Å": {"C1–Al(s)": [1.95, 1.95], "C1–Ti(s)": [2.26], "C2–Ti(s)": [2.63], "H3–Ti(s)": [1.92], "H3–Al(s)": [1.99, 2.0]}, "own_bonds_Å": {"C1–C2": 1.4, "C2–C5": 1.51, "C5–C8": 1.53}, "bader_charge_e": -2.31, "bader_charges_e": {"C1": -1.63, "C2": -0.07, "C5": 0.05, "C8": 0.03}, "work_function_eV": {"clean": 4.3, "with_it": 4.01}, "d_band_centre_of_the_bonded_atoms_when_clean_eV": 1.23, "largest_move_of_a_slab_atom_Å": 0.31, "wavenumbers_cm-1": "629i 62 79 127 194 228 285 352 426 459 606 665 789 871 988 998 1048 1090 1230 1242 1251 1293 1354 1393 1421 1442 1451 2893 2902 2940 2944 3008 3014", "structure_Å": "C1 0.00 0.00 0.83; C2 0.04 -1.14 1.64; H3 -0.03 -2.43 0.61; H4 1.02 -1.47 2.03; C5 -1.11 -1.54 2.55; H6 -1.06 -2.62 2.78; H7 -2.07 -1.36 2.02; C8 -1.07 -0.73 3.85; H9 -1.17 0.34 3.64; H10 -1.89 -1.03 4.51; H11 -0.13 -0.89 4.38; Ti(s) -0.01 -1.36 -0.97; Al(s) 1.49 1.00 0.09; Al(s) -1.51 1.00 0.12; Al(s) -1.46 -3.61 -0.09; Al(s) 1.44 -3.61 -0.08"}}, "run_times": ["a search for a fragment's poses with the learned potential PET-MAD (95 atoms): 565 s on 16 vCPUs (AMD EPYC).", "a search for a step's saddles with the learned potential PET-MAD (95 atoms): 938 s on 16 vCPUs (AMD EPYC).", "rev-vdW-DF2 search for a saddle and its ends in our DFT code, with the learned potential PET-MAD choosing the steps, 2 runs (95 atoms): 336 to 452 s each on 16 vCPUs (AMD EPYC).", "rev-vdW-DF2 relaxation of a slab in our DFT code (84 atoms): 22 s on 16 vCPUs (AMD EPYC).", "rev-vdW-DF2 single point on a slab in our DFT code, with a search for lower electronic states, 3 runs (84 to 95 atoms): 16 to 827 s each on 16 vCPUs (AMD EPYC, Intel Xeon).", "r²SCAN+rVV10 single point on a slab in our DFT code, with a search for lower electronic states, 2 runs (84 to 95 atoms): 87 to 103 s each on 16 vCPUs (AMD EPYC).", "optB88-vdW single point on a slab in our DFT code, with a search for lower electronic states, 2 runs (84 to 95 atoms): 23 to 37 s each on 16 vCPUs (AMD EPYC).", "RPBE single point on a slab in our DFT code, with a search for lower electronic states, 2 runs (84 to 95 atoms): 21 to 23 s each on 16 vCPUs (AMD EPYC).", "searches for saddles and their ends with a learned potential, and not DFT (95 atoms): 27 s on one shared H100.", "rev-vdW-DF2 force constants of an adsorbate by finite differences in our DFT code, 2 runs (95 atoms): 1,279 to 1,483 s each on 16 vCPUs (Intel Xeon)."]}